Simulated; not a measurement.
{"material": "amorphous SiO₂/largely crystalline HfO₂ with an oxide layer of 50% Sr and 50% Zr", "family": "dipole layers between amorphous silica and largely crystalline hafnia", "design": {"dopant": "Zr", "codopant": "Sr", "share": 50}, "added_cations_1e14_per_cm2": {"Sr": 3.63, "Zr": 3.63}, "method": "Learned potentials made this structure. NEP89 quenched the two films, and PET-MAD relaxed them, and then, with every mass set to 25 u, melted the middle of the stack at 5000 K, held it at 3200 K for 4.5 ps, cooled it to 1400 K in 9 ps and then to 100 K, and relaxed it. r²SCAN at 500 eV (PAW, Γ point, dipole correction) then relaxed it for up to 12 steps, towards 0.12 eV/Å. Atoms tagged 0 stayed where the potentials put them, and those tagged 2 moved as one body. The undoped stacks' and crystalline oxides' values were calculated beforehand in the DFT code, with the same PAW files. A threshold shift is the vacuum step of a blank, which is the same stack with a layer of HfO₂, less this stack's.", "check_against_measurements": "This method missed its check: for six elements, differences between mean shifts were 0.32 V off, where 0.25 was allowed and predicting no change gives 0.44. That supports a large change's direction, and not its size. The other quantities are unchecked. Measured with Sr alone, in other stacks: the most negative of five caps of unknown dose (Kirsch et al., Applied Physics Letters, 2008), whose shifts were 0.25 to 0.6 V in size (Sivasubramani et al., VLSI Symposium 2007). No measured shift was compared for Zr.", "limits": "There is no silicon channel, gate metal or fixed charge, and the layer was put at the interface by hand. The potentials have no explicit long-range electrostatics. PET-MAD's energies favour large dipoles more than r²SCAN's do, so it probably exaggerates differences between layers. The slab's free faces can set its gap. The melt's height is fixed by an assumed volume for each oxide, which the added thickness mostly repeats.", "note": "This is one small glass. Its step scatters from glass to glass by 0.6 to 1.2 V, depending on the layer, so only the mean of many is a prediction. A state's shares are as the DFT code divides it among the atoms, and another division would give other shares.", "zero_of_the_shifts": "The blank only adds HfO₂ to HfO₂, which should shift nothing, yet its vacuum step lies 0.26 ± 0.05 V from that of the stack with no layer, for an unknown cause. So the zero of these shifts is unsure by about that much, and those from the blank were mostly more negative than the measured ones.", "threshold_shift_of_all_cells_V": {"mean": -0.602, "standard_error": 0.078, "cells": 128, "mean_from_the_stack_with_no_layer": -0.338}, "r2SCAN": {"vacuum_step_hafnia_less_silica_eV": -0.635, "slab_gap_eV": 4.296, "highest_filled_state_shares": {"Si": 0.0, "O": 0.93, "Hf": 0.02, "Zr": 0.03, "Sr": 0.02}, "lowest_empty_state_shares": {"Si": 0.01, "O": 0.45, "Hf": 0.22, "Zr": 0.3, "Sr": 0.02}, "threshold_shift_V": -1.457, "largest_force_left_eV_per_angstrom": 0.105, "dopants": {"Sr": {"effective_coordination_number": 6.36, "oxygen_bond_angstrom": 2.594, "share_of_its_oxygens_on_Si": 0.32, "share_of_its_oxygens_on_Hf": 0.64}, "Zr": {"effective_coordination_number": 4.59, "oxygen_bond_angstrom": 2.021, "share_of_its_oxygens_on_Si": 0.29, "share_of_its_oxygens_on_Hf": 0.53}}, "Si_O_Si_bridges": 44, "oxygens_on_one_Si": 8, "O_O_bonds": 0}, "structure_from_the_learned_potentials": {"cell_angstrom": [10.5, 10.5, 29.0], "elements": "Si O Si Si Si O O O O Si O O Si O O O O O Si O O Si O O Si Si O Si O Si O O O O Si O O Si O Si O O O Si Si O Si Si Si O Si O O O Si O O O O O O O O Si O O O O O Si O O O Hf Hf Hf Hf Hf Hf O Hf O Hf O O O O O Hf Hf O O O O Hf O O O Hf O O O O O Hf O O O O Hf Hf Hf Hf O O O O O O O O Hf O Hf O O O Hf O O O O Hf O O O O Hf O Hf O O Hf O Zr Sr O Zr Sr Zr O O O O O O O Sr Sr O O O O Zr", "tags": "11110110001110111110001100100110001001000111100100111100011001000011011112122121111121212221122221111212121121221211221111211221112211222222122211111111111111111111", "positions_angstrom": [[8.972, 8.526, 11.838], [9.404, 10.098, 11.888], [6.126, 7.735, 11.608], [2.298, 7.264, 9.404], [8.864, 7.868, 6.267], [10.229, 2.013, 11.751], [1.746, 5.977, 10.264], [5.533, 2.681, 6.604], [7.373, 4.471, 5.964], [2.384, 2.802, 8.82], [2.498, 9.61, 12.742], [9.283, 3.952, 10.268], [5.248, 4.901, 11.562], [10.433, 10.126, 8.495], [4.247, 10.161, 10.496], [8.779, 1.152, 9.738], [9.001, 8.142, 10.246], [3.288, 1.792, 9.651], [7.868, 7.467, 9.31], [9.747, 3.645, 5.316], [7.304, 3.575, 8.408], [9.928, 2.061, 5.696], [6.026, 6.194, 12.142], [5.245, 4.6, 14.864], [4.35, 5.27, 8.724], [6.373, 3.944, 7.115], [2.458, 8.414, 10.487], [0.784, 9.171, 7.483], [3.167, 4.187, 8.605], [0.015, 5.43, 16.546], [0.63, 6.419, 15.441], [6.188, 0.344, 5.586], [8.029, 0.079, 7.431], [1.421, 7.861, 8.169], [0.14, 3.344, 10.88], [2.064, 2.247, 7.357], [4.922, 0.519, 7.938], [6.121, 2.041, 11.81], [10.311, 8.581, 6.346], [8.949, 4.845, 6.097], [3.718, 6.763, 8.804], [1.049, 4.168, 11.935], [4.702, 8.305, 12.066], [8.519, 4.516, 8.96], [4.602, 0.866, 9.519], [1.906, 10.106, 6.8], [2.13, 1.106, 6.223], [8.964, 1.035, 11.342], [5.07, 1.144, 6.438], [5.334, 5.141, 7.456], [3.442, 9.181, 11.521], [9.962, 7.641, 12.697], [5.803, 1.668, 10.26], [7.891, 5.88, 9.494], [7.746, 10.481, 5.825], [3.649, 1.097, 5.64], [9.071, 6.394, 5.592], [5.3, 4.968, 9.966], [6.148, 3.658, 12.041], [9.815, 1.931, 7.325], [0.899, 1.515, 5.225], [5.101, 1.58, 12.963], [9.45, 4.824, 7.654], [9.256, 0.728, 8.264], [8.181, 7.773, 7.752], [7.981, 8.925, 5.386], [3.654, 4.713, 11.882], [7.633, 1.521, 12.093], [8.751, 1.072, 5.108], [2.149, 5.378, 11.741], [6.435, 7.894, 9.994], [1.007, 2.956, 9.6], [1.7, 9.126, 20.017], [7.022, 9.184, 23.463], [7.034, 4.929, 19.645], [8.772, 6.6, 22.364], [5.27, 1.348, 22.361], [3.437, 4.762, 19.687], [5.27, 6.597, 22.365], [3.032, 2.682, 15.219], [8.8, 7.662, 18.426], [7.805, 8.704, 16.995], [0.081, 0.011, 19.723], [8.971, 5.106, 16.349], [1.769, 10.478, 23.832], [8.834, 1.072, 20.262], [0.025, 5.191, 21.885], [5.023, 7.495, 16.536], [0.021, 9.186, 23.464], [1.77, 6.598, 22.368], [0.017, 10.44, 21.88], [1.824, 1.057, 20.277], [1.665, 3.858, 19.773], [3.519, 10.435, 21.877], [0.021, 3.934, 23.466], [7.022, 2.461, 22.074], [1.768, 2.784, 23.889], [5.201, 6.262, 20.18], [0.044, 0.006, 16.274], [3.282, 6.311, 18.302], [8.836, 6.423, 20.18], [8.772, 8.035, 23.891], [0.347, 1.173, 18.087], [5.27, 10.476, 23.834], [7.111, 10.4, 19.862], [0.022, 7.716, 22.073], [0.037, 6.307, 18.075], [5.21, 3.749, 19.965], [8.769, 10.477, 23.838], [3.461, 10.42, 19.722], [8.772, 1.348, 22.363], [3.521, 9.184, 23.462], [1.707, 7.699, 18.687], [1.77, 8.038, 23.892], [5.253, 1.097, 20.197], [0.282, 9.58, 14.57], [7.023, 10.434, 21.878], [3.52, 7.71, 22.076], [8.87, 3.932, 19.505], [3.375, 8.864, 18.17], [7.012, 6.558, 18.312], [5.292, 2.446, 18.36], [0.02, 2.468, 22.071], [2.055, 2.238, 16.984], [2.21, 0.153, 16.193], [7.022, 7.711, 22.074], [8.768, 5.226, 23.835], [5.095, 7.448, 18.514], [8.713, 9.129, 19.704], [1.627, 6.432, 20.246], [5.271, 2.784, 23.888], [3.517, 5.183, 21.882], [0.023, 4.936, 19.852], [3.637, 3.625, 17.845], [7.018, 5.185, 21.88], [3.52, 2.461, 22.074], [5.269, 5.226, 23.838], [3.519, 3.933, 23.465], [8.772, 2.785, 23.891], [1.768, 1.35, 22.36], [2.712, 7.924, 15.189], [5.271, 8.035, 23.888], [7.021, 3.932, 23.463], [1.77, 5.227, 23.844], [4.94, 2.71, 14.699], [3.193, 5.532, 15.819], [5.348, 9.996, 15.274], [3.722, 9.26, 16.096], [6.889, 6.165, 15.661], [6.941, 10.458, 16.364], [6.928, 0.924, 18.174], [0.48, 1.871, 15.661], [6.705, 3.87, 17.973], [5.544, 9.128, 19.481], [7.413, 8.384, 12.369], [0.982, 4.182, 16.932], [3.618, 1.114, 18.112], [1.541, 1.176, 13.58], [8.815, 2.778, 17.282], [8.652, 0.665, 15.835], [5.868, 1.968, 16.243], [2.095, 6.427, 12.916], [0.115, 8.936, 17.92], [1.081, 7.856, 13.938]]}, "structure_after_r2SCAN": {"cell_angstrom": [10.5, 10.5, 29.0], "elements": "Si O Si Si Si O O O O Si O O Si O O O O O Si O O Si O O Si Si O Si O Si O O O O Si O O Si O Si O O O Si Si O Si Si Si O Si O O O Si O O O O O O O O Si O O O O O Si O O O Hf Hf Hf Hf Hf Hf O Hf O Hf O O O O O Hf Hf O O O O Hf O O O Hf O O O O O Hf O O O O Hf Hf Hf Hf O O O O O O O O Hf O Hf O O O Hf O O O O Hf O O O O Hf O Hf O O Hf O Zr Sr O Zr Sr Zr O O O O O O O Sr Sr O O O O Zr", "tags": "11110110001110111110001100100110001001000111100100111100011001000011011112122121111121212221122221111212121121221211221111211221112211222222122211111111111111111111", "positions_angstrom": [[9.007, 8.593, 11.811], [9.34, 10.178, 11.807], [6.165, 7.808, 11.582], [2.319, 7.305, 9.4], [8.864, 7.868, 6.267], [10.174, 2.107, 11.753], [1.742, 6.07, 10.3], [5.533, 2.681, 6.604], [7.373, 4.471, 5.964], [2.384, 2.802, 8.82], [2.561, 9.799, 12.583], [9.301, 4.043, 10.262], [5.234, 4.98, 11.568], [10.433, 10.126, 8.495], [4.447, 10.196, 10.465], [8.767, 1.22, 9.711], [9.033, 8.119, 10.241], [3.242, 1.741, 9.644], [7.877, 7.486, 9.308], [9.747, 3.645, 5.316], [7.304, 3.575, 8.408], [9.928, 2.061, 5.696], [6.066, 6.261, 12.047], [5.373, 5.079, 14.587], [4.35, 5.27, 8.724], [6.373, 3.944, 7.115], [2.565, 8.511, 10.405], [0.784, 9.171, 7.483], [3.167, 4.187, 8.605], [0.203, 5.978, 16.398], [0.851, 7.015, 15.371], [6.188, 0.344, 5.586], [8.029, 0.079, 7.431], [1.421, 7.861, 8.169], [0.14, 3.416, 10.891], [2.064, 2.247, 7.357], [4.922, 0.519, 7.938], [6.032, 2.112, 11.75], [10.311, 8.581, 6.346], [8.949, 4.845, 6.097], [3.718, 6.763, 8.804], [1.063, 4.241, 11.944], [4.742, 8.366, 12.068], [8.503, 4.544, 8.952], [4.63, 0.93, 9.489], [1.906, 10.106, 6.8], [2.13, 1.106, 6.223], [8.918, 1.128, 11.327], [5.07, 1.144, 6.438], [5.334, 5.141, 7.456], [3.545, 9.271, 11.443], [10.071, 7.826, 12.686], [5.77, 1.859, 10.168], [7.832, 5.896, 9.465], [7.746, 10.481, 5.825], [3.649, 1.097, 5.64], [9.071, 6.394, 5.592], [5.281, 4.933, 9.973], [6.107, 3.729, 12.126], [9.815, 1.931, 7.325], [0.899, 1.515, 5.225], [4.898, 1.72, 12.812], [9.45, 4.824, 7.654], [9.256, 0.728, 8.264], [8.181, 7.773, 7.752], [7.981, 8.925, 5.386], [3.644, 4.8, 11.905], [7.541, 1.576, 12.042], [8.751, 1.072, 5.108], [2.137, 5.492, 11.79], [6.459, 7.981, 9.97], [1.025, 2.986, 9.632], [1.888, 9.758, 19.768], [7.201, 9.834, 23.243], [7.217, 5.552, 19.436], [8.951, 7.249, 22.144], [5.448, 1.998, 22.142], [3.617, 5.396, 19.474], [5.449, 7.247, 22.146], [3.235, 3.217, 15.03], [8.993, 8.294, 18.251], [7.955, 9.361, 16.881], [0.258, 0.632, 19.512], [9.182, 5.612, 16.137], [1.948, 11.128, 23.613], [9.03, 1.72, 20.028], [0.204, 5.841, 21.665], [5.244, 8.052, 16.331], [0.2, 9.836, 23.244], [1.949, 7.248, 22.149], [0.196, 11.09, 21.66], [2.004, 1.693, 20.046], [1.85, 4.495, 19.584], [3.698, 11.085, 21.658], [0.2, 4.584, 23.246], [7.201, 3.111, 21.854], [1.947, 3.434, 23.67], [5.37, 6.896, 19.968], [0.235, 0.536, 16.028], [3.465, 6.92, 18.073], [9.019, 7.058, 19.979], [8.951, 8.685, 23.671], [0.553, 1.739, 17.835], [5.449, 11.126, 23.615], [7.3, 11.045, 19.643], [0.201, 8.366, 21.854], [0.204, 6.866, 17.893], [5.409, 4.38, 19.738], [8.948, 11.127, 23.619], [3.632, 11.061, 19.495], [8.951, 1.998, 22.144], [3.7, 9.834, 23.242], [1.9, 8.308, 18.456], [1.949, 8.688, 23.673], [5.433, 1.731, 19.964], [0.45, 10.029, 14.362], [7.202, 11.084, 21.658], [3.699, 8.36, 21.857], [9.041, 4.562, 19.306], [3.591, 9.467, 17.961], [7.212, 7.168, 18.12], [5.464, 3.087, 18.128], [0.199, 3.118, 21.851], [2.228, 2.79, 16.769], [2.412, 0.638, 15.948], [7.201, 8.361, 21.855], [8.947, 5.876, 23.616], [5.294, 8.071, 18.308], [8.915, 9.769, 19.521], [1.807, 7.071, 20.026], [5.45, 3.434, 23.668], [3.696, 5.833, 21.662], [0.205, 5.556, 19.657], [3.812, 4.244, 17.638], [7.197, 5.835, 21.66], [3.699, 3.111, 21.855], [5.448, 5.875, 23.618], [3.698, 4.582, 23.246], [8.951, 3.435, 23.672], [1.947, 2.0, 22.14], [2.946, 8.4, 14.949], [5.45, 8.685, 23.669], [7.2, 4.582, 23.244], [1.949, 5.877, 23.625], [5.106, 3.188, 14.432], [3.352, 6.017, 15.59], [5.55, 10.566, 15.081], [3.939, 9.753, 15.86], [7.028, 6.502, 15.603], [7.137, 11.07, 16.162], [7.14, 1.584, 17.954], [0.728, 2.367, 15.379], [6.879, 4.526, 17.716], [5.782, 9.753, 19.238], [7.458, 8.412, 12.359], [1.154, 4.704, 16.741], [3.798, 1.726, 17.877], [1.945, 1.574, 13.42], [9.011, 3.338, 17.119], [8.859, 1.237, 15.602], [6.061, 2.575, 16.004], [2.125, 6.574, 12.929], [0.286, 9.503, 17.692], [1.268, 8.308, 13.77]]}, "run_times": ["melt and quench of 2 cells with the learned potential PET-MAD, 64 runs (164 atoms): 3,184 to 4,962 s each on 4 vCPUs (AMD EPYC, Intel Xeon).", "r²SCAN relaxation, 128 runs (164 atoms): 120 to 1,260 s each on 16 vCPUs (AMD EPYC, Intel Xeon).", "HSE06 single point, 4 runs (164 atoms): 461 to 1,024 s each on 16 vCPUs (AMD EPYC, Intel Xeon)."]}